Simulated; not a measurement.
{"formula": "NdFeO3", "space_group": "Pnma", "property": "relaxed structure and ground state", "method": {"name": "r²SCAN+D4", "program": "our DFT code", "in_general": "The crystal is relaxed with density functional theory in our DFT code, a plane-wave PAW code, using r²SCAN+D4, with spin. That is r²SCAN, a meta-GGA functional, with the D4 correction for dispersion forces. DFT starts from a learned potential's guess (PET-MAD or PET-OMat) where that lies near the starting structure, and from the starting structure too where the guess goes far. A few collinear magnetic orders are tried wherever a moment survives, and the relaxation keeps the starting symmetry unless such an order lowers it. All this is at 0 K, for perfectly ordered crystals, without zero-point energy, spin–orbit coupling or a Hubbard U. D4 adds an attraction between pairs of atoms, whose strength goes by their elements, their numbers of neighbours and their estimated charges, and a term for triples. For many elements the pairs' strength can change abruptly with the number of neighbours, which put steps of up to 40 meV per atom in the energies of their measured crystals as we scaled the cells. Such steps turned up with Be, Na, Mg, K, Ca, Cr, Mn, Fe, Co, Ni, Rb, Sr, Tc, Ru, Pd, In, Sn, Cs, Ba, Eu, Re, Os, Tl and Pb, though seldom with some of them. Smaller ones, of up to about 7 meV per atom, also turned up with some of the other elements, most often Mo and W.", "caveats": ["Holding 4f in the core leaves false steps in formation energy. Beyond La's own error against measurement, our sesquioxides in plain r²SCAN are bound too weakly by 0.4 eV for each Pr, 0.25 for Nd and 0.1 for Sm, and too strongly by up to 0.1 for Tb to Er and 0.2 for Tm.", "The steps are smaller in alloys. The energy above competing phases mostly cancels these steps. A frozen 4f shell overstates the lanthanides' contraction. In our r²SCAN tests against measured cells, insulators' volumes were typically 2% too large with Pr or Nd and 1 to 2% too small with Dy to Tm, against 0.5% too large with Y, La or Lu.", "Our PAW files hold the 4f electrons of Nd in the core, as those of a trivalent ion, so its 4f moments and levels are left out unless a method treats that shell by name."]}, "notes": ["Nd is calculated as trivalent, with its 4f electrons held in the core, so their moment and levels are left out. Its PAW file is pslibrary's, regenerated by Quantum ESPRESSO 7.5's atomic code with an added f projector that was set by agreement with VASP.", "Holding 4f in the core leaves false steps in formation energy. Beyond La's own error against measurement, our sesquioxides in plain r²SCAN are bound too weakly by 0.4 eV for each Pr, 0.25 for Nd and 0.1 for Sm, and too strongly by up to 0.1 for Tb to Er and 0.2 for Tm. Gd's and Lu's, with 4f in the valence, are 0.15 and 0.2 too weak on that scale. The steps are smaller in alloys. The energy above competing phases mostly cancels these steps. A frozen 4f shell overstates the lanthanides' contraction. In our r²SCAN tests against measured cells, insulators' volumes were typically 2% too large with Pr or Nd and 1 to 2% too small with Dy to Tm, against 0.5% too large with Y, La or Lu.", "The dispersion term of r²SCAN+D4 can change abruptly with an atom's number of neighbours. As we scaled measured crystals' cells, this put steps of up to 39 meV per atom in the energies of some with Fe. We didn't check this crystal or its elements' references for such a step. One could make its cell and energy wrong."], "structure": {"cell": {"a": 5.601, "b": 7.748, "c": 5.436}, "sites": [["Nd", "4c", 0.053, 0.25, 0.4874], ["Fe", "4a", 0, 0, 0], ["O", "4c", 0.4771, 0.25, 0.5864], ["O", "8d", 0.2063, 0.5459, 0.7064]], "relaxed_in": "r²SCAN+D4", "starting_structure": "a measured one from the Crystallography Open Database", "before_relaxation": {"space_group": "Pnma", "cell": {"a": 5.589, "b": 7.762, "c": 5.449}, "sites": [["Nd", "4c", 0.0491, 0.25, 0.4891], ["Fe", "4a", 0, 0, 0], ["O", "4c", 0.476, 0.25, 0.5866], ["O", "8d", 0.2051, 0.5459, 0.7045]]}}, "values": {"volume_Å3_per_atom": 11.79, "density_g_per_cm3": 6.99, "formation_energy_eV_per_atom": -2.794, "band_gap_eV": 1.68, "least_direct_gap_eV": 1.68, "magnetic_order_without_4f_moments": "antiferromagnetic", "net_spin_moment_without_4f_moments_μB_per_formula_unit": 0.0, "largest_atomic_spin_moment_without_4f_moments_μB": 3.8}, "measured": ["Measured at 293 K: a = 5.589 Å, b = 7.762 Å and c = 5.449 Å (Streltsov and Ishizawa, Acta Crystallographica B, 1999; COD 2003124). The relaxed volume is 0.2% smaller. In the measured cell, the relaxed fractional coordinates put every atom within 0.03 Å of its measured place."], "notes_on_the_results": {"notes": ["Relaxed NdFeO₃: space group Pnma, 20 atoms in the primitive cell, 11.79 Å³ per atom, 6.99 g/cm³", "Neighbours: Nd has 8 O at 2.36 to 2.72 Å [1 more O at 3.15 Å]. Fe has 6 O (4 at 2.00 and 2 at 2.02 Å) [FeO₆ octahedron]. O1 has 2 Fe at 2.00 Å (152° apart) and 2 Nd at 2.36 and 2.44 Å. O2 has 2 Fe at 2.00 and 2.02 Å (152° apart) and 3 Nd (1 at 2.39, 1 at 2.58 and 1 at 2.72 Å). The shortest Nd–Fe distance is 3.17 Å, Nd–Nd 3.81 Å and Fe–Fe 3.87 Å.", "Formation energy: −2.794 eV per atom, from double hcp Nd (space group P6_3/mmc), ferromagnetic bcc Fe (space group Im-3m) and O₂ molecules.", "Magnetism: antiferromagnetic, with no net moment. Spins are opposed in all of the Fe–Fe pairs at 3.87 Å and in all at 3.90 Å. The spins form alternating (110) layers, 2.3 Å apart. The pairs that O bridges at over 140° are Fe–O–Fe at 3.87 Å (152°) and 3.90 Å (152°), all opposed. The moments within atomic spheres, whose radii are about 0.4 of each atom's shortest bond and so grow with it, are Fe ±3.80 μB. Nd's 4f moment is left out, since its 4f electrons are held in the core.", "This is the lowest state found from 18 collinear starts. On the structure relaxed from parallel spins, rougher runs with fewer k-points give the states these energies in meV per Fe, by the share of Fe–Fe pairs that are opposed: this order (all at 3.89 Å, all at 3.92 Å and none at 5.45 Å), −293; half at 3.89 Å, all at 3.92 Å and none at 5.45 Å, −253; all at 3.89 Å, half at 3.92 Å and none at 5.45 Å, −211; all at 3.89 Å, half at 3.92 Å and all at 5.45 Å, −210; parallel, 0. With each relaxed and with the full k-points, this state lies 303 meV per Fe below parallel spins. The list leaves out further states, from −209 up. In the list, the state at 0 is a metal.", "Band gap (r²SCAN+D4): 1.68 eV, direct, at the zone-boundary point k = (0, 0.5, 0.5). Here k is in the reciprocal axes of the conventional cell."]}, "run_times": {"this_calculation": ["The learned potential PET-OMat, first guess at the structure, which DFT may not use (20 atoms): 13 s on 4 vCPUs (AMD EPYC).", "Our DFT code, r²SCAN+D4 single point, 7 runs (20 atoms): from 12 s (90 k-points, spin-polarised, light settings) to 23 s (96 k-points, spin-polarised, light settings) on 4 vCPUs (AMD EPYC), summing to 2.3 min.", "Our DFT code, r²SCAN+D4 single point, 18 runs (spin-polarised): from 7 s (20 atoms, 90 k-points, light settings) to 69 s (40 atoms, 45 k-points, light settings) on 16 vCPUs, summing to 8.7 min.", "Our DFT code, r²SCAN+D4 relaxation, 2 runs (20 atoms, spin-polarised): 8 s (36 k-points, 5 steps) and 37 s (180 k-points, 4 steps) on 16 vCPUs.", "Our DFT code, r²SCAN+D4 single point with band energies, 2 runs (20 atoms, 180 k-points, spin-polarised): 21 s (bands at 39 k-points) and 38 s (bands at 92 k-points) on 16 vCPUs (AMD EPYC).", "Together these used 2.9 vCPU-hours."]}}